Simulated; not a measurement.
{"formula": "NdScO3", "space_group": "Pnma", "property": "dielectric response", "method": {"name": "r²SCAN perturbation theory, at 0 K", "program": "our DFT code", "known_error": "In our tests against measurements, in r²SCAN, electronic permittivities under 5, in transition metals' compounds, were typically 10% off (4 crystals), and static ones from 20 to 40 were 16% off (20, mostly measured at room temperature); in oxides with 4f in the core, three electronic ones were within 7% and four static ones under 30 were 1 to 22% off."}, "notes": ["The indices and the reflectance, at normal incidence, hold well below the gap and above the vibrations, and the polarisability is by Clausius and Mossotti's relation. A single permittivity is a mean over directions, and the single index and the reflectance follow from the mean electronic permittivity. The principal indices are listed lowest first, and the birefringence is their spread.", "Tensors have x along a and y in the plane of a and b, and a Born tensor is that of the atom at its site's listed position, with a row for each direction of the field. An element's sites are numbered in the structure's order.", "The listed frequencies are harmonic, at Γ and transverse, with each degenerate set given once. Stability away from Γ wasn't calculated.", "The remaining notes are on the crystal's structure and ground state.", "Nd is calculated as trivalent, with its 4f electrons held in the core, so their moment and levels are left out. Its PAW file is pslibrary's, regenerated with an added f projector that was set by agreement with VASP.", "The gap in r²SCAN is usually too narrow, but the 4f levels that are left out, above all Pr's and Tb's, can really lie inside a wide gap, and make the real one narrower still."], "structure": {"cell": {"a": 5.8, "b": 8.019, "c": 5.578}, "sites": [["Nd", "4c", 0.0565, 0.25, 0.4844], ["Sc", "4a", 0, 0, 0], ["O", "4c", 0.4603, 0.25, 0.6081], ["O", "8d", 0.2001, 0.5571, 0.699]], "relaxed_in": "r²SCAN", "starting_structure": "a measured one from the Crystallography Open Database"}, "values": {"static_permittivity": 23.8, "electronic_permittivity": 4.53, "ionic_permittivity": 19.3, "refractive_index": 2.13, "principal_refractive_indices": [2.095, 2.139, 2.15], "birefringence": 0.055, "reflectance_below_the_gap": 0.13, "electronic_polarisability_Å3_per_formula_unit": 8.37, "static_permittivity_tensor": [[21.9, 0, 0], [0, 24.0, 0], [0, 0, 25.6]], "electronic_permittivity_tensor": [[4.57, 0, 0], [0, 4.39, 0], [0, 0, 4.62]], "born_charges_e": [{"site": "Nd", "mean": 3.97, "tensor": [[4.05, 0, 0.09], [0, 3.65, 0], [0.28, 0, 4.2]]}, {"site": "Sc", "mean": 3.99, "tensor": [[4.02, -0.16, 0.14], [-0.12, 3.96, 0.12], [0.13, 0.13, 3.99]]}, {"site": "O1", "mean": -2.67, "tensor": [[-2.22, 0, -0.37], [0, -3.14, 0], [-0.38, 0, -2.67]]}, {"site": "O2", "mean": -2.64, "tensor": [[-2.93, 0.17, 0.43], [0.21, -2.24, 0], [0.4, -0.04, -2.76]]}], "infrared_active_frequencies_cm-1": [105, 115, 150, 170, 191, 197, 240, 281, 284, 292, 295, 329, 334, 335, 350, 368, 375, 401, 425, 464, 467, 481, 482, 515, 542], "permittivity_that_each_adds": [0.19, 0.14, 3.46, 3.62, 0.05, 2.0, 0.37, 1.35, 0.88, 0.12, 1.45, 0.33, 1.76, 0.68, 0.13, 0.63, 1.04, 0.26, 0.21, 0.0, 0.0, 0.26, 0.22, 0.13, 0.01], "other_optical_frequencies_cm-1": [91, 114, 117, 125, 130, 139, 158, 167, 208, 230, 233, 253, 272, 298, 311, 326, 342, 363, 368, 386, 434, 438, 441, 450, 474, 479, 488, 488, 511, 615, 653, 669], "highest_polar_longitudinal_frequency_cm-1": 663}, "measured": ["The measured highest Raman-active phonon that isn't an LO mode is 667 cm⁻¹, at room temperature, by Raman scattering, on a single crystal (Chaix-Pluchery and Kreisel, arXiv:1005.4291, 2010).", "The measured static permittivity is 24.6, a mean over directions, at room temperature, by capacitance measurement, on a single crystal (Coh et al., arXiv:1005.2767, 2010).", "The measured static permittivity is 21.5, along a, at room temperature, by capacitance measurement, on a single crystal (Coh et al., arXiv:1005.2767, 2010). In this crystal's measurements the axes have been renamed where needed, so that they should be the calculated cell's. The papers may name them otherwise.", "The measured static permittivity is 26.9, along b, at room temperature, by capacitance measurement, on a single crystal (Coh et al., arXiv:1005.2767, 2010). In this crystal's measurements the axes have been renamed where needed, so that they should be the calculated cell's. The papers may name them otherwise.", "The measured static permittivity is 25.5, along c, at room temperature, by capacitance measurement, on a single crystal (Coh et al., arXiv:1005.2767, 2010). In this crystal's measurements the axes have been renamed where needed, so that they should be the calculated cell's. The papers may name them otherwise.", "A measured frequency includes anharmonicity, which a harmonic one leaves out, and a mode that the measurement doesn't see can lie higher.", "A static permittivity can change greatly with temperature where a phonon is soft.", "Measured: highest zone-centre phonon 667 cm⁻¹ (295 K, polarized Raman).", "Measured on NdScO3 (Pnma): refractive index 2.15 (film, ellipsometry at 400 nm).", "Measured: static permittivity 27 (polycrystal, 298 K)."], "ground_state": {"method": "r²SCAN", "program": "our DFT code", "energy_above_hull_meV_per_atom": 0, "magnetic_order_without_4f_moments": "none"}, "notes_on_the_results": {"notes": ["Of the 19.3 that the ions add to the mean permittivity, 3.62 comes from the vibration at 170 cm⁻¹ (kinetic energy 54% O, 30% Nd and 15% Sc), 3.46 from that at 150 cm⁻¹ (65% O, 22% Nd and 13% Sc) and 2.00 from that at 197 cm⁻¹ (39% O, 36% Nd and 25% Sc). The lowest vibration that adds 0.1 or more is at 105 cm⁻¹ (82% Nd and 13% Sc), and adds 0.19. The polar vibrations' mean frequency, weighted by what each adds and taken over inverse squares, is 206 cm⁻¹.", "The lowest optical vibration's kinetic energy is 82% Nd and 13% O, and the highest one's 100% O.", "The structure's symmetry forbids piezoelectricity."]}, "run_times": {"this_property": ["Our DFT code, r²SCAN DFPT Γ-point phonons, permittivity and Born charges with their ground state (20 atoms, 36 k-points, 144-point k-mesh for the field's response in a reduced basis): 5.2 min on 16 vCPUs (AMD EPYC)."]}}